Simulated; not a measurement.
{"formula": "K4ZnAs2", "space_group": "R-3m", "property": "point defect", "of": {"defect": "interstitial As"}, "method": {"name": "DD-RSH-CAM supercell at one k-point, with the atoms held where r²SCAN+rVV10 left them after a search in PBEsol, and corrected for its size", "program": "VASP 6.6.1, with our DFT code for the band gap and the permittivities, and pydefect 0.10.1 for the correction"}, "notes": ["Charges from +3 to −3 were calculated, in a supercell of 56 atoms whose images lie 11.4 Å apart. There, at one mean-value k-point, away from Γ, VASP relaxed 27 defect structures with PBEsol, and then, with r²SCAN+rVV10, the best at each charge that the defect held. A relaxation stops, often at its first step in the second functional, once it is predicted to gain under 4 meV more in the first or 8 meV in the second, and that gain is counted. One that runs out of steps may have up to 50 meV left. The size correction (after Kumagai and Oba) uses a static permittivity of 6.4 to 10.3 by axis.", "VASP then ran DD-RSH-CAM on four of the defect's structures and on the perfect cell, with the atoms held. Those are the states that were stable in r²SCAN or might become so, and the hybrid hasn't tested any other charge. The valence-band top is the perfect cell's highest level, moved by r²SCAN's step from its k-point to the true top, and the gap of 2.1 eV is DD-RSH-CAM's by our DFT code. DD-RSH-CAM's share of exact exchange falls from 100% at short range to 22% at long range, which is the inverse of the crystal's electronic permittivity, and is half way between at 0.5 Å.", "Each charge's spin was chosen at a k-point that splits degenerate levels, and in PBEsol unless another came close there, so a higher one may be the true one. Only its likeliest places were calculated, so a lower one may have been missed. Only the nearest neighbours are listed, so longer bonds may be left out.", "The remaining notes are on the crystal's structure and ground state.", "The gap in r²SCAN+rVV10 is typically 20 to 30% too narrow, by our tests."], "caution": "Some of these results are doubtful; see the notes after them.", "values": {"host_band_gap_eV": 2.08, "stable_charges": [1, 0, -1], "further_charges_may_be_stable": true, "transition_levels": [{"charges": "+1/0", "above_valence_band_eV": 0.74, "below_conduction_band_eV": 1.33}, {"charges": "0/-1", "above_valence_band_eV": 1.83, "below_conduction_band_eV": 0.24}]}, "structure": {"cell": {"a": 5.69, "c": 26.706}, "sites": [["K", "6c", 0, 0, 0.2085], ["K", "6c", 0, 0, 0.3829], ["Zn", "3a", 0, 0, 0], ["As", "6c", 0, 0, 0.0854]], "relaxed_in": "r²SCAN+rVV10", "starting_structure": "a measured one from the Crystallography Open Database"}, "ground_state": {"method": "r²SCAN+rVV10", "program": "our DFT code", "energy_above_hull_meV_per_atom": 0, "magnetic_order": "none"}, "notes_on_the_results": {"notes": ["As the Fermi level rises through the gap, the defect's charge goes from +1 to 0, then −1. (+1/0) lies 0.74 eV above the valence-band top and 1.33 eV below the conduction-band bottom. (0/−1) lies 1.83 eV above the valence-band top and 0.24 eV below the conduction-band bottom.", "Counting from the valence-band top, the study from r²SCAN+rVV10's energies, in HSE06's gap of 1.4 eV, has no level in the gap. That study's energy at a charge of 0 isn't plain r²SCAN's, whose self-interaction tends to spread a carrier. The trapped hole's energy is taken from its orbital, as calculated in the same structure without that carrier.", "At a charge of −1, it has 1 Zn at 2.42 Å, 1 As at 2.56 Å and 5 K at 3.09 to 3.41 Å, and one As atom has moved 1.3 Å away from it. At a charge of 0, with one unpaired electron and 79% of the atoms' spin on two As, it has 1 As at 2.44 Å and 1 Zn at 2.45 Å, and one As atom has moved 1.2 Å away from it. At a charge of +1, it has 2 As at 2.54 Å, and one K atom has moved 1.0 Å away from it.", "With self-interaction taken out, the study in r²SCAN traps a hole 1.68 eV from the valence-band top, at a charge of 0. Methods can differ by half an eV or more on such a carrier, even on one structure.", "No starting structure put a second hole into the first one's distortion, so a state with two may lie lower than any here, which would deepen its level or add one."], "on_the_method": {"known_error": "This sort of defect wasn't checked systematically, but donors' levels deeper than 0.1 eV were 0.4 eV from measured ones on average, and anion vacancies' 0.2 eV."}}, "run_times": {"this_property": ["Our DFT code, r²SCAN DFPT permittivity and Born charges with their ground state (7 atoms, 108 k-points, further k-points of its own for the field's response): 25 s on 16 vCPUs (AMD EPYC).", "Our DFT code, RPA@r²SCAN dielectric matrix at one q-point with its ground state (7 atoms, 4 k-points, 1,041 empty bands, 150 eV screening cutoff): 19 s on 16 vCPUs (AMD EPYC).", "Our DFT code, DD-RSH-CAM single point (7 atoms, 64 k-points): 53 s on 16 vCPUs (AMD EPYC).", "Our DFT code, r²SCAN single point, 2 runs (7 atoms): 5 s (32 k-points) and 8 s (196 k-points) on 4 vCPUs (AMD EPYC).", "Our DFT code, r²SCAN single point with band energies, 3 runs (7 atoms, 32 k-points): from 6 s (bands at 12 k-points) to 10 s (bands at 47 k-points) on 4 vCPUs (AMD EPYC), summing to 23 s.", "Our DFT code, HSE06 single point (7 atoms, 64 k-points): 46 s on 16 vCPUs (AMD EPYC).", "Our DFT code, r²SCAN single point with band energies (7 atoms, 108 k-points, bands at 4 k-points): 6 s on 4 vCPUs (AMD EPYC).", "Our DFT code, r²SCAN DFPT Γ-point phonons, permittivity and Born charges with their ground state (7 atoms, 108 k-points, further k-points of its own for the field's response): 30 s on 16 vCPUs (AMD EPYC).", "pydefect, finite-size charge corrections, 40 runs: 2 to 4 s each on 4 vCPUs, summing to 90 s.", "Its runs, timed or not, include those on the perfect crystal, and the semilocal search for the defect's structures."]}}